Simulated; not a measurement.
{"formula": "Rb2KTcO4", "space_group": "I-4", "property": "relaxed structure and formation energy", "method": {"name": "r²SCAN", "program": "dft", "known_error": "On oxides and halides in our tests, it missed measured formation enthalpies by 0.07 eV per atom and volumes by 1% on average. Its competing phases and elements may have used any of our builds. Put on one zero, their energies agreed within 0.13 meV per atom in nine of ten, but about one magnetic run in fifty ended in another state."}, "notes": ["The hull is built from a list of measured and predicted phases of these elements, in the same method. Most of those were relaxed by a learned potential and then loosely by DFT, which in a few left the potential's cell as it was.", "In our tests the cohesive energies of 22 transition metals missed by 0.4 eV per atom on average, and a compound carries its elements' errors in proportion.", "The density takes Tc's mass number as 98.", "A label such as Rb1 counts that element's sites, in the structure's order.", "The formation energy is relative to bcc Rb, bcc K, hcp Tc and O₂ molecules.", "Our list of phases has no other structure of this formula, so none was compared.", "Technetium has no stable isotope, so this crystal is radioactive."], "structure": {"cell": {"a": 6.395, "c": 7.863}, "sites": [["Rb", "2a", 0, 0, 0], ["Rb", "2c", 0, 0.5, 0.25], ["K", "2b", 0, 0, 0.5], ["Tc", "2d", 0, 0.5, 0.75], ["O", "8g", 0.1788, 0.2998, 0.6764]], "relaxed_in": "r²SCAN", "before_relaxation": {"source": "a calculated one from the Alexandria database", "space_group": "I-4", "cell": {"a": 6.447, "c": 8.229}, "sites": [["Rb", "2a", 0, 0, 0], ["Rb", "2c", 0, 0.5, 0.25], ["K", "2b", 0, 0, 0.5], ["Tc", "2d", 0, 0.5, 0.75], ["O", "8g", 0.1786, 0.2995, 0.6754]]}}, "values": {"formation_energy_eV_per_atom": -1.698, "energy_above_hull_meV_per_atom": 21, "cohesive_energy_eV_per_atom": 4.19, "band_gap_eV": 1.08, "gap_is_direct": false, "least_direct_gap_eV": 1.39, "density_g_per_cm3": 3.84, "volume_Å3_per_atom": 20.1, "magnetic_order": "none", "dimensions_of_bonding": 3, "is_polar": false, "nearest_neighbours_Å": {"Tc–O": 1.81, "K–O": 2.63, "Rb–O": 2.79}, "neighbours": {"Rb1": "8 O (4 at 2.79 and 4 at 3.38 Å)", "Rb2": "4 O at 2.87 Å [RbO₄, with angles of 92 and 157°]", "K": "4 O at 2.63 Å [KO₄ tetrahedron, angles 106 to 116°; 4 more O at 3.51 Å]", "Tc": "4 O at 1.81 Å [TcO₄, with angles of 96 and 143°]", "O": "1 Tc at 1.81 Å, 1 K at 2.63 Å and 3 Rb (1 at 2.79, 1 at 2.87 and 1 at 3.38 Å)"}, "shortest_distances_of_other_pairs_Å": {"Rb–Rb": 3.75, "Rb–K": 3.75, "Rb–Tc": 3.75, "K–Tc": 3.75}, "lowest_mixture_of_other_formulas": [{"formula": "Rb3TcO4", "space_group": "Pmn2_1", "share_of_atoms": 0.444, "formation_energy_eV_per_atom": -1.715, "structure_is_by_analogy": true}, {"formula": "Rb6Tc2O9", "space_group": "C2/c", "share_of_atoms": 0.236, "formation_energy_eV_per_atom": -1.781, "structure_is_by_analogy": true}, {"formula": "K5Tc2O6", "space_group": "C2/c", "share_of_atoms": 0.181, "formation_energy_eV_per_atom": -1.645, "structure_is_by_analogy": true}, {"formula": "K4TcO5", "space_group": "I4", "share_of_atoms": 0.139, "formation_energy_eV_per_atom": -1.722, "structure_is_from": "Alexandria"}], "energy_above_that_mixture_meV_per_atom": 21}, "notes_on_the_results": {"notes": ["DFT reaches this structure both by itself and after a learned potential has taken the relaxation's first steps. No distortion of lower symmetry was looked for, except any that an order of spins or orbitals brings, so the crystal may be unstable against one.", "No moments survive from a start with parallel spins.", "The band gap is indirect, from Γ to the zone-boundary point k = (0, 0, 1). The least direct gap lies at a point near k = (0, 0, 0.29). Here k is in the reciprocal axes of the conventional cell.", "At its size, the gap in r²SCAN is typically 20 to 40% too narrow, by our tests, and can be under half the real one."]}, "run_times": {"relaxation_and_ground_state": ["The learned potential PET-MAD, first guess at the structure, which DFT may not use (8 atoms): 21 s on 4 vCPUs (Intel Xeon).", "r²SCAN single point, 3 runs (8 atoms): from 14 s (4×4×4 k-mesh, spin-polarised) to 14 s (256 k-points) on 4 vCPUs (Intel Xeon), summing to 42 s.", "r²SCAN relaxation, 3 runs (8 atoms): from 11 s (5×5×5 k-mesh, 2 steps) to 19 s (5×5×5 k-mesh, 6 steps) on 4 vCPUs (Intel Xeon), summing to 44 s.", "r²SCAN single point with band energies, 3 runs (8 atoms, 4×4×4 k-mesh): from 9 s (bands at 15 k-points) to 18 s (bands at 75 k-points) on 4 vCPUs (Intel Xeon), summing to 37 s.", "Together these used 9.6 vCPU-minutes."]}}